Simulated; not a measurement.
{"material": "amorphous Ti₀.₈Sc₀.₂O₁.₉ on InAs", "family": "amorphous insulators on silicon, germanium and other cubic channels", "design": {"channel": "InAs", "host": "Ti", "guest": "Sc", "share": 0.2, "nitrogen": 0}, "what": "band alignment of amorphous Ti₀.₈Sc₀.₂O₁.₉ and InAs(001), as the mean of 10 stacks", "method": "A stack is periodic, with two abrupt interfaces on InAs(001), and has no native oxide, interlayer or hydrogen. No fixed charge is added. Both of the channel's faces end in In. The insulator has just enough extra anions to take the electrons of the faces' cut bonds. The insulator was melted and quenched between the faces by the learned potential PET-MAD, with every mass set to 25 u, under restraints that keep the channel whole, its back bonds free of anions, the anions apart and the film unpolarised. Then r²SCAN relaxed it for up to about eight steps at one k-point, with the channel's inner planes held, and lined up the two sides by the potentials at their atoms. The insulator's edges are medians over 6 cells of the glass alone, which PET-MAD quenched and r²SCAN relaxed. They are from PBE0 with 1/ε∞ of exact exchange, in one snapshot of PET-MAD's zero-point and 300 K vibrations. The channel's edges are HSE06's at r²SCAN's lattice, with the valence edge raised as spin–orbit coupling raises r²SCAN's. The code is our DFT code, but for the channel's lattice and spin–orbit shift and the glass's ε∞, which are VASP's. VASP is version 6.6.1, in our patched build r9 for the channel, and our patched build r10 for the permittivity. Stacks and cells of the glass are tested by their structures, with limits of our own, and those that fail are left out of the means. A stack fails if no chain of bonds leads through its insulator, if it holds a molecule of N₂, or if it partly crystallised. A cell of the glass fails for either of the last two reasons, and also counts as partly crystallised if neighbouring cations' bond-order vectors q₆ overlap by over 0.5 on average. One with a bond between two anions is also run in r²SCAN on 2×2×2 k-points, and fails unless it has a gap of at least 0.5 eV there. Any that fail several tests are counted under only one. The method's own check against measurements was made without these tests. In 5 of the 6 cells of the glass that count, the conduction edge passes over a different number of empty levels in the snapshot than at rest, so its shift with the vibrations is partly a change of level. PET-MAD gives forces in two ways, as the gradient of its energy and by a quicker direct prediction, which needn't agree with it. The glass alone was quenched with the gradient. The stacks, and the glasses in the method's own check against measurements, were quenched with the direct forces. On average, the middles of the stacks' films are 85% as dense as the glass. The optical permittivity is from r²SCAN in VASP.", "check_against_measurements": {"summary": "This method failed its check, against internal photoemission from one group on 12 channels and photoemission from seven groups on silicon. Between channels, a change in the insulator's conduction edge over the channel's valence edge was 0.68 eV off (root mean square), where 0.5 was allowed and predicting no change gives 0.70. A change of insulator was 0.69 eV off for electrons, against 0.64, and 0.87 for holes, against 0.92. Without silica, both were about twice as far off as predicting no change. Against internal photoemission, the conduction edges of insulators other than silica lay 0.5 eV too low on silicon, on average, and 0.5 eV too high on germanium. Barriers for holes were 0.7 eV too high on average, and Al₂O₃'s and HfO₂'s on silicon 0.9 to 2.3 eV too high. Nine of the alloy channels weren't compared, SiGe among them. The channel's gap, which the barrier for electrons subtracts, is unchecked, as are the density, the permittivity and the bonds.", "properties": {}}, "caveats": ["The potential feels no long-range field, and it sets where the ions near the interface end up, and so the interface's dipole. Melting eight pairs again in r²SCAN moved their mean barriers by up to 0.7 eV, and the standard errors leave that out.", "A stack has a gap if r²SCAN gives it over 0.3 eV at its one k-point. The others are averaged in, and the mean is unsound if they are the majority.", "By our own rule, a cell is partly crystallised if its cations' strongest Bragg peak is over half a perfect crystal's. Glassy ones have 0.15 to 0.4 of it, and some lie between.", "The hybrid's gaps of these glasses can miss those of real films by about 2 eV either way. Silica's is 9.9 eV against a measured 8.9 (Afanas'ev and Stesmans, 2000)."], "percent_of_stacks_with_a_gap": 100.0, "channel_gap_ev": 0.236, "values": {"electron_barrier_ev": 2.173, "hole_barrier_ev": 2.442, "insulator_gap_ev": 4.851, "density_g_cm3": 3.449, "optical_permittivity": 4.668}, "standard_errors_of_sampling": {"electron_barrier_ev": 0.067, "hole_barrier_ev": 0.059, "insulator_gap_ev": 0.046, "density_g_cm3": 0.011, "optical_permittivity": 0.018}, "standard_deviation_between_stacks_ev": 0.182, "with_the_glass_edges_from": {"r2scan": {"electron_barrier_ev": 1.416, "hole_barrier_ev": 1.735}, "hse06": {"electron_barrier_ev": 1.968, "hole_barrier_ev": 2.38}, "dielectric_dependent_pbe0_at_rest": {"electron_barrier_ev": 2.195, "hole_barrier_ev": 2.561}}, "tests_of_the_structures": {"stacks": {"calculated": 10, "passed": 10}, "cells_of_the_glass": {"calculated": 6, "passed": 6}}, "definitions": "The barrier for holes is the channel's valence edge less the insulator's, and that for electrons is the insulator's conduction edge less the channel's. By our own rule, the glass's valence edge passes over one filled level for every 20 anions, which in oxides usually puts it 0.2 to 0.7 eV under the highest, and with nitrogen can put it further. Its conduction edge passes over up to as many empty levels that are spread over fewer than ten atoms.", "run_times": ["r²SCAN and HSE06 on the channel's crystal in our DFT code (8 atoms): 52 s on 16 vCPUs (AMD EPYC).", "melt and quench of the insulator on the channel with PET-MAD, 10 runs (245 atoms): 967 to 2,155 s each on 16 vCPUs (AMD EPYC).", "r²SCAN relaxation of the stack in our DFT code, 10 runs (245 atoms): 308 to 577 s each on 16 vCPUs (AMD EPYC, Intel Xeon).", "melt, quench and vibrations of the glass with PET-MAD, on its energy's gradient, 6 runs (116 atoms): 4,211 to 4,891 s each on 4 vCPUs (AMD EPYC).", "r²SCAN relaxation of the glass in our DFT code, 6 runs (116 atoms): 177 to 601 s each on 16 vCPUs (AMD EPYC, Intel Xeon).", "levels of the glass in our DFT code, once with HSE06 and twice with dielectric-dependent PBE0, 6 runs (116 atoms): 321 to 1,067 s each on 16 vCPUs (AMD EPYC, Intel Xeon)."]}